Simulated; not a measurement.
{"formula": "Sc2Pt2Sn", "space_group": "P4/mbm", "property": "relaxed structure and formation energy", "method": {"name": "r²SCAN", "program": "our DFT code", "known_error": "On alloys and other crystals with few anions or none in our tests, it missed measured formation enthalpies by 0.05 eV per atom and volumes by 1.5% on average. Its competing phases and elements may have used any of our builds. Put on one zero, their energies agreed within 0.13 meV per atom in nine of ten, but about one magnetic run in fifty ended in another state."}, "notes": ["A learned potential took the relaxation's first steps, and DFT finished it. No distortion of lower symmetry was looked for, except any that an order of spins or orbitals brings, so the crystal may be unstable against one.", "The values with spin–orbit coupling rest on a further run, with no atom moved. All the others leave it out. In our tests on six compounds, our DFT code and VASP differed by 0.01 eV per atom on average in the coupling's effect on the formation energy.", "The hull is built from a list of measured and predicted phases of these elements, in the same method. Most of those were relaxed by a learned potential and then loosely by DFT, which in a few left the potential's cell as it was.", "In our tests the cohesive energies of 22 transition metals missed by 0.4 eV per atom on average, and a compound carries its elements' errors in proportion.", "The states at the Fermi level are averaged over about 0.1 eV.", "The formation energy is relative to hcp Sc (ferromagnetic in r²SCAN, unlike the real metal; the moments lower that metal by about 40 meV per Sc atom), fcc Pt and grey Sn.", "Our list of phases has no other structure of this formula, so none was compared.", "r²SCAN puts grey tin, the reference for Sn, about 0.1 eV per atom too far below white tin, the metal (against the real difference in Mehl et al., arXiv:2010.07168). So a metal's formation energy can be about 0.1 eV too high for each Sn atom, as our fit to measured intermetallics also finds, with a wide scatter. That changes its energy above the hull only where elemental Sn is a competing phase."], "values": {"formation_energy_eV_per_atom": -1.157, "energy_above_hull_meV_per_atom": 35, "cohesive_energy_eV_per_atom": 5.69, "band_gap_eV": 0.0, "states_at_fermi_level_per_eV_per_atom": 0.51, "unenhanced_sommerfeld_coefficient_mJ_per_K2_per_mol_of_atoms": 1.2, "density_g_per_cm3": 10.46, "volume_Å3_per_atom": 19.02, "magnetic_order": "none", "formation_energy_with_spin_orbit_eV_per_atom": -1.134, "band_gap_with_spin_orbit_eV": 0.0, "states_at_fermi_level_with_spin_orbit_per_eV_per_atom": 0.43, "dimensions_of_bonding": 3, "is_polar": false, "nearest_neighbours_Å": {"Sc–Pt": 2.74, "Pt–Sn": 2.96}, "neighbours": {"Sc": "6 Pt (2 at 2.74 and 4 at 2.81 Å), 4 Sn at 3.28 Å and 3 Sc (2 at 3.33 and 1 at 3.54 Å)", "Pt": "6 Sc (2 at 2.74 and 4 at 2.81 Å), 1 Pt at 2.81 Å and 2 Sn at 2.96 Å", "Sn": "4 Pt at 2.96 Å, 8 Sc at 3.28 Å and 2 Sn at 3.33 Å"}, "lowest_mixture_of_other_formulas": [{"formula": "ScPtSn", "space_group": "F-43m", "share_of_atoms": 0.6, "formation_energy_eV_per_atom": -1.107, "structure_is_from": "OQMD"}, {"formula": "ScPt", "space_group": "Cmcm", "share_of_atoms": 0.4, "formation_energy_eV_per_atom": -1.32, "structure_is_from": "OQMD"}], "energy_above_that_mixture_meV_per_atom": 35}, "structure": {"cell": {"a": 7.56, "c": 3.328}, "sites": [["Sc", "4g", 0.1655, 0.6655, 0], ["Pt", "4h", 0.3686, 0.8686, 0.5], ["Sn", "2b", 0, 0, 0.5]], "relaxed_in": "r²SCAN", "before_relaxation": {"source": "a calculated one from the Alexandria database", "space_group": "P4/mbm", "cell": {"a": 7.585, "c": 3.358}, "sites": [["Sc", "4g", 0.1649, 0.6649, 0], ["Pt", "4h", 0.3682, 0.8682, 0.5], ["Sn", "2b", 0, 0, 0.5]]}}, "notes_on_the_results": {"notes": ["The ScPtSn in the mixture lies 28 meV per atom below a measured form, which is in space group P-62c (COD 7222598).", "The ScPt in the mixture lies 15 meV per atom below a measured form, which is in space group Pm-3m (COD 1523662).", "The relaxed crystal is itself among the listed phases, one built by analogy with a form of Sc₂Ni₂Sn.", "No lower state came from starting with parallel spins."]}, "run_times": {"relaxation_and_ground_state": ["The learned potential PET-MAD, first guess at the structure, which DFT may not use (10 atoms): 16 s on 4 vCPUs (AMD EPYC).", "Our DFT code, r²SCAN single point, 5 runs (10 atoms): from 9 s (192 k-points, light settings) to 19 s (450 k-points) on 4 vCPUs (AMD EPYC), summing to 76 s.", "Our DFT code, r²SCAN relaxation (10 atoms, 192 k-points, 4 steps): 18 s on 4 vCPUs (AMD EPYC).", "Our DFT code, r²SCAN relaxation (10 atoms, 450 k-points, 5 steps): 12 s on 16 vCPUs (AMD EPYC).", "Our DFT code, r²SCAN single point with band energies (10 atoms, 224 k-points, bands at 138 k-points): 11 s on 16 vCPUs (AMD EPYC).", "Our DFT code, r²SCAN single point with density of states (10 atoms, 108 k-points, 864-point k-mesh for the density of states): 22 s on 4 vCPUs (AMD EPYC).", "Our DFT code, r²SCAN+SOC single point with density of states (10 atoms, 108 k-points, 864-point k-mesh for the density of states): 21 s on 16 vCPUs (AMD EPYC).", "Together these used 21 vCPU-minutes."]}}